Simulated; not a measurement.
{"formula": "Cs2NaBiCl6", "space_group": "Fm-3m", "property": "relaxed structure and ground state", "method": {"name": "RPBE", "program": "dft", "in_general": "The crystal is relaxed with density functional theory in a plane-wave PAW code, using RPBE, a GGA functional, with spin. DFT starts from a learned potential's guess (PET-MAD or PET-OMat) where that lies near the starting structure, and from the starting structure too where the guess goes far. A few collinear magnetic orders are tried wherever a moment survives, and the relaxation keeps the starting symmetry unless such an order lowers it. All this is at 0 K, for perfectly ordered crystals, without zero-point energy, spin–orbit coupling, a Hubbard U or long-range dispersion forces.", "caveats": ["Spin–orbit coupling, which is left out, may narrow this gap. In our tests on 266 insulators with bismuth, pooled over methods from PBE and r²SCAN to hybrids and G₀W₀, it took 0.45 eV off the gap in the median, and up to 1.7."]}, "values": {"volume_Å3_per_atom": 36.93, "density_g_per_cm3": 3.19, "formation_energy_eV_per_atom": -1.613, "band_gap_eV": 3.78, "least_direct_gap_eV": 3.89, "magnetic_order": "none"}, "structure": {"cell": {"a": 11.389}, "sites": [["Cs", "8c", 0.25, 0.25, 0.25], ["Na", "4a", 0, 0, 0], ["Bi", "4b", 0.5, 0.5, 0.5], ["Cl", "24e", 0.2575, 0, 0]], "relaxed_in": "RPBE", "starting_structure": "a measured one from the Crystallography Open Database", "before_relaxation": {"space_group": "Fm-3m", "cell": {"a": 10.843}, "sites": [["Cs", "8c", 0.25, 0.25, 0.25], ["Na", "4a", 0, 0, 0], ["Bi", "4b", 0.5, 0.5, 0.5], ["Cl", "24e", 0.2523, 0, 0]]}}, "measured": ["Measured at 298 K: a = 10.843 Å (Majher et al., Chemistry of Materials, 2019; COD 4002957). The relaxed volume is 15.9% larger. In the measured cell, the relaxed fractional coordinates put every atom within 0.06 Å of its measured place."], "notes_on_the_results": {"notes": ["Relaxed Cs₂NaBiCl₆: space group Fm-3m, 10 atoms in the primitive cell, 36.93 Å³ per atom, 3.19 g/cm³", "Neighbours: Cs has 12 Cl at 4.03 Å [CsCl₁₂ cuboctahedron]. Na has 6 Cl at 2.93 Å [NaCl₆ octahedron]. Bi has 6 Cl at 2.76 Å [BiCl₆ octahedron]. Cl has 1 Bi at 2.76 Å, 1 Na at 2.93 Å and 4 Cs at 4.03 Å.", "Formation energy: −1.613 eV per atom, from bcc Cs (space group Im-3m), bcc Na (space group Im-3m), rhombohedral Bi (space group R-3m) and Cl₂ molecules.", "Magnetism: no moments survive from a start with parallel spins.", "Band gap (RPBE): 3.78 eV, indirect, from W to L. The least direct gap is 3.89 eV, at L. Spin–orbit coupling, which is left out, may narrow this gap. In our tests on 266 insulators with bismuth, pooled over methods from PBE and r²SCAN to hybrids and G₀W₀, it took 0.45 eV off the gap in the median, and up to 1.7."]}, "run_times": {"this_calculation": ["RPBE single point (10 atoms, 3×3×3 k-mesh, spin-polarised): 4 s on 4 vCPUs (AMD EPYC).", "RPBE relaxation, 3 runs (10 atoms): from 4 s (3×3×3 k-mesh, 2 steps) to 8 s (3×3×3 k-mesh, 6 steps) on 4 vCPUs (AMD EPYC), summing to 17 s.", "RPBE single point with band energies, 2 runs (10 atoms, 3×3×3 k-mesh): 6 s (bands at 22 k-points) and 6 s (bands at 21 k-points) on 4 vCPUs (AMD EPYC).", "Together these used 2.2 vCPU-minutes."]}}